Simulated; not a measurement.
{"material": "amorphous SiO₂/largely crystalline HfO₂ with an oxide layer of 50% Ca and 50% Mg", "family": "dipole layers between amorphous silica and largely crystalline hafnia", "design": {"dopant": "Mg", "codopant": "Ca", "share": 50}, "added_cations_1e14_per_cm2": {"Ca": 3.63, "Mg": 3.63}, "method": "Learned potentials made this structure. NEP89 quenched the two films, and PET-MAD relaxed them, and then, with every mass set to 25 u, melted the middle of the stack at 5000 K, held it at 3200 K for 4.5 ps, cooled it to 1400 K in 9 ps and then to 100 K, and relaxed it. r²SCAN at 500 eV (PAW, Γ point, dipole correction) then relaxed it for up to 12 steps, towards 0.12 eV/Å. Atoms tagged 0 stayed where the potentials put them, and those tagged 2 moved as one body. The undoped stacks' and crystalline oxides' values were calculated beforehand in the DFT code, with the same PAW files. A threshold shift is the vacuum step of a blank, which is the same stack with a layer of HfO₂, less this stack's.", "check_against_measurements": "This method missed its check: for six elements, differences between mean shifts were 0.32 V off, where 0.25 was allowed and predicting no change gives 0.44. That supports a large change's direction, and not its size. The other quantities are unchecked. No measured shift was compared for Ca.", "limits": "There is no silicon channel, gate metal or fixed charge, and the layer was put at the interface by hand. The potentials have no explicit long-range electrostatics. PET-MAD's energies favour large dipoles more than r²SCAN's do, so it probably exaggerates differences between layers. The slab's free faces can set its gap. The melt's height is fixed by an assumed volume for each oxide, which the added thickness mostly repeats.", "note": "This is one small glass. Its step scatters from glass to glass by 0.6 to 1.2 V, depending on the layer, so only the mean of many is a prediction. A state's shares are as the DFT code divides it among the atoms, and another division would give other shares.", "zero_of_the_shifts": "The blank only adds HfO₂ to HfO₂, which should shift nothing, yet its vacuum step lies 0.26 ± 0.05 V from that of the stack with no layer, for an unknown cause. So the zero of these shifts is unsure by about that much, and those from the blank were mostly more negative than the measured ones.", "threshold_shift_of_all_cells_V": {"mean": -0.598, "standard_error": 0.076, "cells": 128, "mean_from_the_stack_with_no_layer": -0.333}, "r2SCAN": {"vacuum_step_hafnia_less_silica_eV": -0.225, "slab_gap_eV": 3.839, "highest_filled_state_shares": {"O": 0.95, "Si": 0.0, "Hf": 0.04, "Mg": 0.01, "Ca": 0.0}, "lowest_empty_state_shares": {"O": 0.67, "Si": 0.27, "Hf": 0.01, "Mg": 0.01, "Ca": 0.05}, "threshold_shift_V": -0.751, "largest_force_left_eV_per_angstrom": 0.074, "dopants": {"Ca": {"effective_coordination_number": 5.0, "oxygen_bond_angstrom": 2.362, "share_of_its_oxygens_on_Si": 0.7, "share_of_its_oxygens_on_Hf": 0.3}, "Mg": {"effective_coordination_number": 4.13, "oxygen_bond_angstrom": 2.002, "share_of_its_oxygens_on_Si": 0.67, "share_of_its_oxygens_on_Hf": 0.33}}, "Si_O_Si_bridges": 41, "oxygens_on_one_Si": 14, "O_O_bonds": 0}, "structure_from_the_learned_potentials": {"cell_angstrom": [10.5, 10.5, 29.0], "elements": "O O O O O O Si O Si Si Si O O O O O Si Si Si O O O O O O Si Si Si O O O Si O O O O Si O O O O Si O O O O Si Si O O Si Si O O Si O O O O O Si Si Si Si O O O Si O O O Si O O Hf O O Hf O Hf O O O Hf O Hf O O O O Hf O Hf Hf Hf Hf O O O O O O Hf O O O Hf O Hf O O O O Hf O O Hf Hf O O O Hf O O Hf O Hf O O O Hf Hf O O O Hf Hf O O O O Hf O O Mg Mg O O Mg O O O Ca Ca O O Ca O Ca Mg", "tags": "1011100110110100010100100110001000010111100100001000111100111110010101012111221222212211122121112112112221111211222212122112211221112212211122211111111111111111", "positions_angstrom": [[7.99, 2.682, 10.188], [5.072, 6.774, 6.751], [5.22, 6.621, 10.426], [10.007, 3.265, 13.558], [1.219, 8.137, 12.254], [7.881, 7.636, 6.413], [1.552, 8.604, 6.756], [7.456, 7.99, 11.065], [3.971, 5.58, 10.156], [4.148, 9.952, 6.588], [7.927, 9.618, 11.31], [2.816, 6.238, 11.108], [2.979, 3.093, 6.658], [2.977, 2.398, 12.4], [3.766, 5.393, 8.48], [9.77, 1.144, 8.845], [4.413, 2.364, 6.889], [7.129, 1.834, 15.894], [8.202, 1.289, 9.249], [4.224, 4.151, 10.848], [1.189, 4.68, 8.24], [5.832, 3.13, 6.581], [1.503, 0.206, 12.386], [2.469, 7.542, 7.62], [9.342, 5.638, 5.692], [1.339, 6.651, 11.61], [3.076, 0.777, 12.214], [9.357, 4.074, 6.139], [6.7, 7.83, 8.605], [0.802, 9.751, 7.619], [0.627, 6.789, 10.177], [0.252, 5.694, 9.101], [4.373, 0.968, 6.041], [9.897, 6.681, 8.1], [2.63, 5.498, 6.157], [7.441, 5.517, 9.868], [3.447, 0.871, 9.042], [7.013, 0.041, 12.188], [0.707, 9.757, 10.116], [8.46, 4.592, 12.012], [0.534, 5.587, 12.545], [7.42, 2.819, 6.861], [1.883, 1.278, 8.859], [3.66, 4.679, 13.563], [0.444, 3.66, 6.051], [4.423, 2.023, 8.478], [1.805, 4.212, 6.783], [0.62, 0.262, 8.859], [5.583, 1.512, 16.366], [3.784, 10.035, 8.181], [9.432, 7.019, 6.56], [6.34, 7.835, 7.027], [3.93, 0.125, 13.419], [9.884, 4.553, 9.864], [6.721, 6.984, 9.953], [6.145, 8.393, 13.927], [8.34, 2.939, 5.453], [7.462, 1.465, 7.794], [6.157, 6.064, 14.936], [3.62, 0.547, 10.652], [4.092, 3.614, 12.427], [8.406, 4.3, 10.385], [5.498, 7.597, 15.184], [3.541, 6.37, 7.206], [8.438, 3.956, 7.537], [7.847, 10.351, 9.85], [2.795, 9.296, 5.883], [9.723, 4.785, 13.178], [5.598, 9.187, 6.463], [9.455, 9.536, 11.948], [0.24, 7.899, 6.016], [0.585, 9.549, 11.703], [7.833, 2.999, 21.529], [4.401, 4.504, 16.331], [2.545, 6.527, 19.389], [9.26, 6.672, 17.776], [7.832, 10.0, 21.529], [3.994, 1.246, 22.026], [0.151, 2.913, 18.287], [1.329, 6.495, 23.121], [7.876, 1.248, 23.486], [10.361, 6.497, 21.727], [10.36, 2.996, 21.729], [8.2, 3.061, 18.852], [2.624, 4.745, 23.497], [1.329, 2.995, 23.122], [1.164, 1.011, 19.335], [7.366, 0.836, 14.664], [8.814, 1.263, 19.752], [7.876, 4.747, 23.484], [6.584, 2.994, 23.116], [3.826, 8.349, 19.904], [9.246, 4.746, 22.014], [2.008, 2.908, 19.482], [4.874, 4.628, 18.175], [7.928, 9.915, 19.414], [0.183, 1.245, 23.542], [1.324, 8.232, 19.748], [1.253, 9.686, 17.541], [5.437, 1.244, 23.547], [9.204, 9.772, 17.833], [7.1, 3.357, 15.251], [1.33, 9.994, 23.122], [0.182, 4.746, 23.543], [2.583, 6.499, 21.54], [6.626, 5.546, 18.3], [0.089, 4.931, 17.626], [8.942, 4.723, 19.872], [4.877, 1.392, 18.213], [10.359, 9.995, 21.73], [0.883, 1.214, 15.89], [3.396, 2.865, 18.092], [5.107, 9.995, 21.734], [6.583, 6.494, 23.115], [2.624, 1.248, 23.498], [5.436, 8.244, 23.547], [5.164, 8.442, 18.255], [9.246, 1.246, 22.014], [0.974, 4.501, 15.945], [2.581, 3.0, 21.538], [7.834, 6.499, 21.529], [7.965, 6.475, 19.355], [3.818, 10.042, 17.748], [2.624, 8.248, 23.496], [3.996, 8.245, 22.024], [9.175, 8.234, 19.896], [0.026, 8.207, 18.239], [5.436, 4.745, 23.547], [7.876, 8.247, 23.483], [8.264, 1.699, 17.115], [2.461, 9.953, 19.377], [10.436, 0.95, 17.572], [0.182, 8.244, 23.544], [5.107, 2.995, 21.734], [6.714, 8.103, 19.446], [6.583, 9.994, 23.116], [9.247, 8.245, 22.013], [1.311, 4.847, 19.34], [3.7, 1.13, 19.944], [6.162, 10.42, 18.742], [5.108, 6.494, 21.732], [3.994, 4.745, 22.025], [2.581, 10.001, 21.54], [3.776, 4.806, 19.917], [5.905, 10.302, 13.737], [5.329, 4.16, 14.688], [6.129, 8.161, 16.573], [1.356, 6.73, 17.605], [0.749, 2.868, 14.958], [8.953, 5.698, 14.259], [5.567, 3.133, 12.904], [4.09, 6.627, 18.062], [7.667, 2.28, 12.988], [7.29, 6.695, 13.093], [8.732, 4.227, 17.272], [6.163, 2.935, 18.739], [2.752, 9.929, 15.605], [3.882, 7.813, 15.273], [2.8, 5.792, 15.509], [7.788, 5.131, 15.849]]}, "structure_after_r2SCAN": {"cell_angstrom": [10.5, 10.5, 29.0], "elements": "O O O O O O Si O Si Si Si O O O O O Si Si Si O O O O O O Si Si Si O O O Si O O O O Si O O O O Si O O O O Si Si O O Si Si O O Si O O O O O Si Si Si Si O O O Si O O O Si O O Hf O O Hf O Hf O O O Hf O Hf O O O O Hf O Hf Hf Hf Hf O O O O O O Hf O O O Hf O Hf O O O O Hf O O Hf Hf O O O Hf O O Hf O Hf O O O Hf Hf O O O Hf Hf O O O O Hf O O Mg Mg O O Mg O O O Ca Ca O O Ca O Ca Mg", "tags": "1011100110110100010100100110001000010111100100001000111100111110010101012111221222212211122121112112112221111211222212122112211221112212211122211111111111111111", "positions_angstrom": [[8.006, 2.669, 10.198], [5.072, 6.774, 6.751], [5.229, 6.575, 10.393], [10.101, 3.043, 13.338], [1.165, 8.083, 12.257], [7.881, 7.636, 6.413], [1.552, 8.604, 6.756], [7.511, 7.936, 11.025], [3.979, 5.547, 10.149], [4.148, 9.952, 6.588], [7.911, 9.573, 11.245], [2.84, 6.236, 11.093], [2.979, 3.093, 6.658], [2.983, 2.294, 12.402], [3.766, 5.393, 8.48], [9.77, 1.144, 8.845], [4.413, 2.364, 6.889], [7.317, 1.503, 15.693], [8.202, 1.289, 9.249], [4.175, 4.074, 10.757], [1.189, 4.68, 8.24], [5.832, 3.13, 6.581], [1.513, 0.142, 12.373], [2.469, 7.542, 7.62], [9.342, 5.638, 5.692], [1.359, 6.596, 11.612], [3.103, 0.677, 12.192], [9.357, 4.074, 6.139], [6.7, 7.83, 8.605], [0.802, 9.751, 7.619], [0.627, 6.77, 10.189], [0.252, 5.694, 9.101], [4.373, 0.968, 6.041], [9.897, 6.681, 8.1], [2.63, 5.498, 6.157], [7.449, 5.481, 9.856], [3.447, 0.871, 9.042], [6.916, -0.015, 12.032], [0.696, 9.741, 10.107], [8.52, 4.585, 12.019], [0.598, 5.485, 12.521], [7.42, 2.819, 6.861], [1.883, 1.278, 8.859], [3.778, 4.582, 13.428], [0.444, 3.66, 6.051], [4.423, 2.023, 8.478], [1.805, 4.212, 6.783], [0.62, 0.262, 8.859], [5.794, 0.996, 16.107], [3.784, 10.035, 8.181], [9.432, 7.019, 6.56], [6.34, 7.835, 7.027], [3.967, -0.024, 13.351], [9.891, 4.537, 9.844], [6.726, 6.948, 9.946], [6.228, 8.252, 13.765], [8.34, 2.939, 5.453], [7.462, 1.465, 7.794], [6.309, 5.855, 14.682], [3.629, 0.496, 10.627], [4.133, 3.49, 12.319], [8.426, 4.292, 10.401], [5.587, 7.348, 14.95], [3.541, 6.37, 7.206], [8.438, 3.956, 7.537], [7.901, 10.31, 9.784], [2.795, 9.296, 5.883], [9.835, 4.604, 13.166], [5.598, 9.187, 6.463], [9.431, 9.512, 11.936], [0.24, 7.899, 6.016], [0.565, 9.508, 11.69], [8.009, 2.511, 21.269], [4.554, 4.109, 16.093], [2.718, 6.054, 19.134], [9.424, 6.2, 17.495], [8.009, 9.512, 21.27], [4.171, 0.757, 21.766], [0.331, 2.44, 18.057], [1.505, 6.006, 22.862], [8.053, 0.759, 23.226], [10.537, 6.008, 21.468], [10.536, 2.508, 21.47], [8.418, 2.571, 18.645], [2.8, 4.257, 23.238], [1.506, 2.506, 22.862], [1.348, 0.545, 19.072], [7.645, 0.605, 14.41], [9.024, 0.758, 19.501], [8.053, 4.258, 23.225], [6.76, 2.506, 22.856], [3.988, 7.88, 19.653], [9.423, 4.257, 21.754], [2.216, 2.433, 19.222], [5.08, 4.197, 17.906], [8.107, 9.43, 19.165], [0.359, 0.756, 23.282], [1.492, 7.759, 19.475], [1.413, 9.235, 17.275], [5.613, 0.756, 23.287], [9.368, 9.299, 17.574], [7.191, 3.061, 15.135], [1.506, 9.506, 22.862], [0.359, 4.258, 23.284], [2.759, 6.01, 21.28], [6.841, 5.171, 17.839], [0.276, 4.437, 17.35], [9.093, 4.268, 19.626], [5.081, 0.948, 17.972], [10.536, 9.506, 21.471], [1.024, 0.801, 15.63], [3.607, 2.407, 17.827], [5.284, 9.506, 21.474], [6.76, 6.005, 22.855], [2.8, 0.76, 23.239], [5.612, 7.755, 23.287], [5.324, 8.021, 18.041], [9.423, 0.757, 21.754], [1.176, 4.021, 15.682], [2.758, 2.511, 21.279], [8.01, 6.01, 21.269], [8.139, 6.009, 19.08], [3.986, 9.617, 17.516], [2.801, 7.759, 23.236], [4.172, 7.756, 21.765], [9.352, 7.731, 19.621], [0.201, 7.735, 17.963], [5.613, 4.256, 23.287], [8.052, 7.758, 23.224], [8.44, 1.262, 16.902], [2.628, 9.494, 19.132], [10.597, 0.49, 17.32], [0.358, 7.755, 23.284], [5.284, 2.506, 21.474], [6.891, 7.628, 19.19], [6.76, 9.505, 22.856], [9.424, 7.756, 21.754], [1.51, 4.369, 19.065], [3.876, 0.674, 19.683], [6.333, 9.969, 18.552], [5.284, 6.006, 21.473], [4.171, 4.256, 21.766], [2.758, 9.512, 21.28], [3.981, 4.339, 19.649], [5.973, 10.176, 13.692], [5.51, 3.994, 14.456], [6.261, 7.855, 16.342], [1.531, 6.258, 17.337], [0.919, 2.439, 14.627], [9.144, 5.453, 14.339], [5.61, 2.944, 12.706], [4.26, 6.185, 17.809], [7.732, 2.156, 12.839], [7.716, 6.756, 13.154], [8.925, 3.742, 17.069], [6.372, 2.514, 18.456], [2.85, 9.594, 15.404], [3.977, 7.51, 15.057], [2.937, 5.472, 15.4], [7.852, 4.872, 15.901]]}, "run_times": ["melt and quench of 2 cells with the learned potential PET-MAD, 64 runs (160 atoms): 2,110 to 10,808 s each on 4 vCPUs (AMD EPYC, Intel Xeon).", "r²SCAN relaxation, 128 runs (160 atoms): 82 to 822 s each on 16 vCPUs (AMD EPYC, Intel Xeon).", "HSE06 single point, 4 runs (160 atoms): 378 to 899 s each on 16 vCPUs (AMD EPYC, Intel Xeon)."]}